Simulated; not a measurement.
{"material": "amorphous SiO₂/largely crystalline HfO₂ with an oxide layer of 75% Ga and 25% Sn", "family": "dipole layers between amorphous silica and largely crystalline hafnia", "design": {"dopant": "Ga", "codopant": "Sn", "share": 25}, "added_cations_1e14_per_cm2": {"Ga": 5.44, "Sn": 1.81}, "method": "Learned potentials made this structure. NEP89 quenched the two films, and PET-MAD relaxed them, and then, with every mass set to 25 u, melted the middle of the stack at 5000 K, held it at 3200 K for 4.5 ps, cooled it to 1400 K in 9 ps and then to 100 K, and relaxed it. r²SCAN at 500 eV (PAW, Γ point, dipole correction) then relaxed it for up to 12 steps, towards 0.12 eV/Å. Atoms tagged 0 stayed where the potentials put them, and those tagged 2 moved as one body. The undoped stacks' and crystalline oxides' values were calculated beforehand in the DFT code, with the same PAW files. A threshold shift is the vacuum step of a blank, which is the same stack with a layer of HfO₂, less this stack's.", "check_against_measurements": "This method missed its check: for six elements, differences between mean shifts were 0.32 V off, where 0.25 was allowed and predicting no change gives 0.44. That supports a large change's direction, and not its size. The other quantities are unchecked. No measured shift was compared for Ga. No measured shift was compared for Sn.", "limits": "There is no silicon channel, gate metal or fixed charge, and the layer was put at the interface by hand. The potentials have no explicit long-range electrostatics. PET-MAD's energies favour large dipoles more than r²SCAN's do, so it probably exaggerates differences between layers. The slab's free faces can set its gap. The melt's height is fixed by an assumed volume for each oxide, which the added thickness mostly repeats.", "note": "This is one small glass. Its step scatters from glass to glass by 0.6 to 1.2 V, depending on the layer, so only the mean of many is a prediction. A state's shares are as the DFT code divides it among the atoms, and another division would give other shares.", "zero_of_the_shifts": "The blank only adds HfO₂ to HfO₂, which should shift nothing, yet its vacuum step lies 0.26 ± 0.05 V from that of the stack with no layer, for an unknown cause. So the zero of these shifts is unsure by about that much, and those from the blank were mostly more negative than the measured ones.", "threshold_shift_of_all_cells_V": {"mean": 0.078, "standard_error": 0.067, "cells": 119, "mean_from_the_stack_with_no_layer": 0.344}, "left_out_of_the_mean_because": "the gap was under 0.2 eV", "r2SCAN": {"vacuum_step_hafnia_less_silica_eV": -3.649, "slab_gap_eV": 0.035, "highest_filled_state_shares": {"O": 0.93, "Si": 0.05, "Hf": 0.0, "Ga": 0.0, "Sn": 0.02}, "lowest_empty_state_shares": {"O": 0.56, "Si": 0.03, "Hf": 0.01, "Ga": 0.01, "Sn": 0.39}, "threshold_shift_V": 1.824, "largest_force_left_eV_per_angstrom": 0.111, "dopants": {"Ga": {"effective_coordination_number": 4.3, "oxygen_bond_angstrom": 1.893, "share_of_its_oxygens_on_Si": 0.48, "share_of_its_oxygens_on_Hf": 0.57}, "Sn": {"effective_coordination_number": 4.83, "oxygen_bond_angstrom": 2.052, "share_of_its_oxygens_on_Si": 0.4, "share_of_its_oxygens_on_Hf": 0.6}}, "Si_O_Si_bridges": 40, "oxygens_on_one_Si": 17, "O_O_bonds": 0}, "structure_from_the_learned_potentials": {"cell_angstrom": [10.5, 10.5, 29.0], "elements": "O Si O O O O O O Si Si O O O Si O O O Si O O Si O O O Si Si O Si Si Si Si O O O O O O Si Si O Si O Si O O O O O Si Si O O O Si O O O Si O O Si O Si O O Si Si O O O O O Hf O O O Hf O O O O O O O O O Hf O Hf O O O O O O O Hf O O O O O Hf O Hf O O O Hf O Hf Hf Hf O O O Hf O Hf Hf O O O Hf Hf O Hf O Hf O O Hf O O O Hf O Hf Hf Hf O Hf O O O O Ga O O O O O Ga O Ga Ga O O Ga O Sn Ga Sn O O", "tags": "110000110001111101010001101100011000100010010101110001001001010101101000212111222211222212122122111221111212222212121111211221222122111112122111111111111111111111111", "positions_angstrom": [[5.496, 4.515, 12.534], [0.763, 1.189, 9.414], [7.84, 9.416, 5.807], [8.157, 5.403, 7.597], [1.144, 0.239, 6.054], [3.814, 4.537, 5.795], [4.141, 0.098, 9.506], [6.698, 0.921, 9.93], [5.002, 1.686, 6.33], [2.759, 5.348, 6.757], [5.724, 2.92, 5.584], [5.081, 2.691, 15.794], [7.74, 0.457, 14.23], [1.978, 7.468, 16.042], [3.004, 4.132, 11.488], [8.644, 8.766, 12.975], [7.448, 3.324, 9.105], [7.093, 4.2, 12.557], [1.737, 1.59, 8.176], [1.366, 7.326, 17.773], [8.158, 5.497, 5.969], [0.932, 2.723, 5.856], [3.029, 6.828, 6.176], [9.335, 5.109, 9.92], [9.885, 8.498, 11.941], [9.995, 9.21, 8.86], [10.175, 6.902, 11.929], [9.572, 5.441, 11.507], [6.322, 9.556, 6.373], [4.019, 7.942, 6.792], [8.679, 4.283, 8.647], [5.002, 5.563, 10.225], [8.046, 5.42, 12.149], [1.177, 5.092, 6.656], [6.14, 9.698, 7.991], [0.122, 8.522, 5.811], [0.488, 9.556, 12.524], [4.744, 5.787, 8.654], [5.435, 4.437, 6.038], [9.903, 0.354, 8.909], [4.552, 4.293, 11.168], [5.652, 0.36, 5.713], [0.051, 3.935, 6.434], [2.75, 5.936, 16.324], [9.838, 3.474, 7.829], [5.18, 2.981, 10.47], [8.956, 8.503, 7.847], [1.584, 0.278, 10.536], [1.721, 0.072, 12.119], [6.713, 2.483, 10.261], [4.578, 7.365, 8.228], [5.369, 8.294, 5.96], [9.338, 4.465, 5.48], [7.937, 9.316, 14.315], [8.583, 6.984, 5.569], [2.973, 9.179, 6.701], [0.41, 2.536, 10.209], [1.333, 9.26, 6.658], [5.412, 1.902, 7.875], [7.444, 2.846, 11.712], [9.041, 8.372, 6.225], [4.048, 4.188, 17.875], [1.845, 1.586, 6.557], [9.649, 8.765, 10.37], [5.596, 4.886, 7.601], [1.664, 2.171, 14.358], [5.514, 0.478, 8.847], [3.397, 1.702, 6.147], [2.979, 10.02, 12.941], [3.217, 5.222, 8.34], [0.969, 8.95, 8.215], [6.674, 5.241, 5.34], [6.464, 7.764, 23.234], [2.474, 3.563, 14.593], [10.42, 6.026, 23.607], [1.34, 5.995, 19.904], [5.287, 7.862, 15.832], [8.732, 9.045, 15.749], [2.362, 9.522, 23.655], [5.167, 9.513, 23.604], [2.681, 4.266, 21.831], [10.461, 4.277, 21.644], [4.09, 9.581, 19.888], [9.259, 4.235, 18.203], [2.363, 6.016, 23.648], [7.936, 0.767, 21.843], [6.462, 0.765, 23.231], [7.608, 9.518, 23.66], [2.667, 2.498, 18.542], [10.467, 0.769, 21.647], [1.578, 4.157, 18.101], [10.413, 2.529, 23.598], [2.686, 0.767, 21.839], [4.701, 9.928, 15.745], [5.217, 7.759, 21.646], [7.939, 7.772, 21.85], [5.486, 0.762, 19.564], [5.518, 5.634, 15.564], [6.446, 8.243, 17.51], [5.21, 4.263, 21.638], [2.356, 2.521, 23.649], [9.215, 0.739, 18.037], [8.043, 9.526, 18.143], [9.305, 9.467, 19.908], [3.945, 4.324, 15.715], [10.469, 7.783, 21.655], [0.04, 4.368, 12.22], [7.933, 4.273, 21.837], [3.801, 6.016, 22.121], [7.604, 2.518, 23.649], [9.051, 6.022, 22.134], [1.213, 4.27, 23.227], [2.704, 5.902, 18.411], [5.216, 0.76, 21.643], [1.313, 9.375, 19.586], [5.166, 6.009, 23.599], [5.439, 7.843, 19.406], [6.662, 9.546, 19.676], [0.144, 7.675, 19.518], [0.167, 4.237, 19.613], [5.162, 2.517, 23.596], [9.189, 7.726, 17.996], [3.959, 7.808, 17.938], [1.219, 7.772, 23.237], [1.213, 0.77, 23.232], [4.096, 0.88, 17.988], [3.802, 9.517, 22.126], [7.609, 6.014, 23.658], [9.046, 2.522, 22.124], [4.149, 5.992, 19.908], [10.418, 9.53, 23.618], [3.797, 2.517, 22.12], [4.092, 2.554, 19.983], [1.99, 9.185, 16.365], [6.62, 6.156, 19.382], [8.089, 2.521, 18.282], [8.04, 2.812, 16.257], [6.459, 4.266, 23.226], [0.137, 0.705, 19.545], [9.055, 9.522, 22.138], [2.687, 7.769, 21.842], [5.492, 4.317, 19.437], [9.324, 2.442, 19.986], [9.307, 6.035, 19.979], [7.535, 3.781, 14.096], [1.58, 0.871, 18.082], [3.037, 9.85, 14.771], [0.563, 7.178, 15.289], [6.565, 8.464, 14.498], [6.755, 4.206, 17.821], [2.422, 1.059, 15.209], [1.561, 1.721, 12.727], [5.255, 1.017, 16.435], [6.589, 2.511, 19.691], [1.36, 3.371, 11.473], [8.186, 5.83, 18.35], [3.349, 7.851, 15.0], [1.313, 2.476, 19.986], [7.104, 4.531, 15.926], [6.678, 0.754, 17.691], [8.676, 2.135, 14.56], [9.472, 7.362, 16.106], [2.757, 9.628, 18.189], [0.074, 2.329, 14.758], [8.227, 5.988, 16.387]]}, "structure_after_r2SCAN": {"cell_angstrom": [10.5, 10.5, 29.0], "elements": "O Si O O O O O O Si Si O O O Si O O O Si O O Si O O O Si Si O Si Si Si Si O O O O O O Si Si O Si O Si O O O O O Si Si O O O Si O O O Si O O Si O Si O O Si Si O O O O O Hf O O O Hf O O O O O O O O O Hf O Hf O O O O O O O Hf O O O O O Hf O Hf O O O Hf O Hf Hf Hf O O O Hf O Hf Hf O O O Hf Hf O Hf O Hf O O Hf O O O Hf O Hf Hf Hf O Hf O O O O Ga O O O O O Ga O Ga Ga O O Ga O Sn Ga Sn O O", "tags": "110000110001111101010001101100011000100010010101110001001001010101101000212111222211222212122122111221111212222212121111211221222122111112122111111111111111111111111", "positions_angstrom": [[5.466, 4.471, 12.51], [0.766, 1.164, 9.392], [7.84, 9.416, 5.807], [8.157, 5.403, 7.597], [1.144, 0.239, 6.054], [3.814, 4.537, 5.795], [4.122, 0.086, 9.47], [6.681, 0.901, 9.912], [5.002, 1.686, 6.33], [2.759, 5.348, 6.757], [5.724, 2.92, 5.584], [4.969, 2.351, 15.554], [7.414, 0.141, 14.288], [1.838, 7.101, 15.776], [2.989, 4.065, 11.53], [8.58, 8.642, 12.892], [7.448, 3.324, 9.105], [7.061, 4.148, 12.508], [1.737, 1.59, 8.176], [1.191, 6.92, 17.515], [8.158, 5.497, 5.969], [0.932, 2.723, 5.856], [3.029, 6.828, 6.176], [9.342, 5.066, 9.931], [9.85, 8.402, 11.893], [9.995, 9.21, 8.86], [10.186, 6.822, 11.895], [9.568, 5.362, 11.515], [6.322, 9.556, 6.373], [4.019, 7.942, 6.792], [8.679, 4.283, 8.647], [4.974, 5.543, 10.228], [8.036, 5.365, 12.146], [1.177, 5.092, 6.656], [6.14, 9.698, 7.991], [0.122, 8.522, 5.811], [0.439, 9.458, 12.494], [4.744, 5.787, 8.654], [5.435, 4.437, 6.038], [9.903, 0.354, 8.909], [4.523, 4.259, 11.142], [5.652, 0.36, 5.713], [0.051, 3.935, 6.434], [2.634, 5.601, 16.084], [9.838, 3.474, 7.829], [5.154, 2.957, 10.432], [8.956, 8.503, 7.847], [1.554, 0.162, 10.451], [1.684, -0.073, 12.017], [6.688, 2.46, 10.218], [4.578, 7.365, 8.228], [5.369, 8.294, 5.96], [9.338, 4.465, 5.48], [7.747, 9.036, 14.199], [8.583, 6.984, 5.569], [2.973, 9.179, 6.701], [0.417, 2.48, 10.233], [1.333, 9.26, 6.658], [5.412, 1.902, 7.875], [7.419, 2.796, 11.667], [9.041, 8.372, 6.225], [3.908, 3.821, 17.619], [1.845, 1.586, 6.557], [9.614, 8.718, 10.342], [5.596, 4.886, 7.601], [1.529, 1.837, 14.314], [5.501, 0.47, 8.827], [3.397, 1.702, 6.147], [2.952, 9.801, 12.769], [3.217, 5.222, 8.34], [0.969, 8.95, 8.215], [6.674, 5.241, 5.34], [6.338, 7.367, 22.971], [2.292, 3.249, 14.551], [10.294, 5.628, 23.344], [1.199, 5.612, 19.659], [5.145, 7.471, 15.573], [8.532, 8.692, 15.637], [2.236, 9.124, 23.391], [5.041, 9.116, 23.34], [2.555, 3.869, 21.567], [10.335, 3.88, 21.381], [3.947, 9.216, 19.643], [9.115, 3.845, 17.98], [2.237, 5.618, 23.385], [7.81, 0.37, 21.58], [6.336, 0.367, 22.967], [7.482, 9.12, 23.397], [2.523, 2.109, 18.256], [10.341, 0.371, 21.384], [1.44, 3.779, 17.847], [10.287, 2.131, 23.335], [2.56, 0.369, 21.576], [4.59, 9.545, 15.521], [5.091, 7.361, 21.382], [7.813, 7.374, 21.586], [5.353, 0.38, 19.286], [5.414, 5.331, 15.41], [6.279, 7.845, 17.273], [5.084, 3.866, 21.374], [2.23, 2.123, 23.386], [9.082, 0.343, 17.794], [7.903, 9.145, 17.865], [9.179, 9.088, 19.674], [3.869, 3.985, 15.489], [10.343, 7.385, 21.391], [0.01, 4.281, 12.252], [7.807, 3.875, 21.574], [3.675, 5.618, 21.858], [7.478, 2.12, 23.386], [8.925, 5.624, 21.87], [1.087, 3.872, 22.964], [2.552, 5.526, 18.154], [5.09, 0.363, 21.379], [1.196, 8.98, 19.319], [5.04, 5.612, 23.336], [5.306, 7.463, 19.143], [6.518, 9.162, 19.424], [0.02, 7.301, 19.256], [0.043, 3.844, 19.345], [5.036, 2.119, 23.333], [9.058, 7.371, 17.782], [3.784, 7.439, 17.737], [1.093, 7.374, 22.974], [1.087, 0.373, 22.969], [3.971, 0.496, 17.71], [3.676, 9.12, 21.863], [7.483, 5.617, 23.395], [8.92, 2.124, 21.861], [4.004, 5.587, 19.66], [10.292, 9.132, 23.355], [3.671, 2.12, 21.856], [3.941, 2.162, 19.711], [1.864, 8.808, 16.145], [6.478, 5.777, 19.156], [7.95, 2.12, 18.006], [7.921, 2.423, 16.027], [6.333, 3.868, 22.962], [-0.007, 0.314, 19.28], [8.929, 9.124, 21.875], [2.561, 7.372, 21.579], [5.341, 3.922, 19.177], [9.195, 2.042, 19.734], [9.168, 5.649, 19.735], [7.469, 3.646, 14.01], [1.443, 0.471, 17.84], [2.927, 9.509, 14.568], [0.405, 6.854, 15.039], [6.45, 8.058, 14.276], [6.61, 3.834, 17.6], [2.368, 0.725, 15.102], [1.513, 1.526, 12.668], [5.177, 0.654, 16.122], [6.448, 2.12, 19.439], [1.346, 3.303, 11.504], [8.05, 5.453, 18.142], [3.198, 7.502, 14.736], [1.185, 2.088, 19.71], [7.011, 4.186, 15.744], [6.542, 0.37, 17.446], [8.552, 1.816, 14.259], [9.334, 7.004, 15.891], [2.647, 9.271, 17.931], [-0.042, 1.865, 14.766], [8.12, 5.631, 16.22]]}, "run_times": ["melt and quench of 2 cells with the learned potential PET-MAD, 64 runs (165 atoms): 4,170 to 7,216 s each on 4 vCPUs (AMD EPYC).", "r²SCAN relaxation, 128 runs (165 atoms): 129 to 1,462 s each on 16 vCPUs (AMD EPYC, Intel Xeon).", "HSE06 single point, 4 runs (165 atoms): 573 to 1,313 s each on 16 vCPUs (AMD EPYC, Intel Xeon)."]}